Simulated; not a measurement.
{"formula": "C16H24O6", "space_group": "P-1", "property": "orbital make-up of the electronic states", "method": {"name": "r²SCAN+rVV10, with Löwdin's projections of the states", "program": "our DFT code", "known_error": "In our tests on 61 crystals, our DFT code and VASP agreed within 0.05 eV on a centre and 1 point on a share nine times in ten, but another choice of orbitals often changes a share by 10 to 60% of itself, and typically moves a centre by 0.1 eV, or by 0.3 for an early metal's d and 0.7 for a metal's p."}, "notes": ["Our DFT code projects the states on free atoms' orbitals, made orthogonal by Löwdin's method, and our own script averages over energy, so counts and shares are approximate.", "A shell's centre is the mean energy of the middle 80% of its filled states, over all its element's atoms, and its marks are the means around their 10% and 90% points. Its count includes its share of the bonds, so a formally empty shell has one too.", "Energies are from the valence-band top, and states are counted down to −12 eV. A shell may have gaps between its marks, so its centre is a mean and needn't be a level. Weight in a distant band can pull a mark far out, and the centre too.", "The shares of the highest filled and the lowest empty state are means over any states that are degenerate with them. Those within 0.3 eV can differ, since a flatter band nearby can outweigh that state.", "The rest of the states lies in shells that aren't named, such as most elements' outer s, or in no orbital, as between the atoms.", "The remaining notes are on the crystal's structure and ground state.", "In a crystal of molecules, the gap in r²SCAN+rVV10 was typically 35 to 45% narrower than by G₀W₀ in our tests."], "caution": "Some of these results are doubtful; see the notes after them.", "values": {"filled_shells": {"C 2p": {"electrons_per_atom": 2.8, "centre_eV": -4.82, "lower_mark_eV": -8.7, "upper_mark_eV": -1.8}, "H 1s": {"electrons_per_atom": 0.7, "centre_eV": -4.95, "lower_mark_eV": -10.0, "upper_mark_eV": -2.2}, "O 2p": {"electrons_per_atom": 4.5, "centre_eV": -4.36, "lower_mark_eV": -8.5, "upper_mark_eV": -1.2}}, "shares_within_0.3_eV_of_the_valence_band_top_percent": {"C 2p": 60, "O 2p": 25, "H 1s": 13, "the rest": 2}, "shares_within_0.3_eV_of_the_conduction_band_bottom_percent": {"C 2p": 63, "O 2p": 29, "H 1s": 4, "the rest": 4}, "shares_of_the_highest_filled_state_percent": {"C 2p": 61, "O 2p": 23, "H 1s": 15, "the rest": 2}, "shares_of_the_lowest_empty_state_percent": {"C 2p": 62, "O 2p": 29, "H 1s": 4, "the rest": 5}}, "structure": {"cell": {"a": 6.064, "b": 7.204, "c": 9.967, "alpha": 95.27, "beta": 102.37, "gamma": 116.08}, "sites": [["C", "2i", 0.0133, 0.1468, 0.1103], ["C", "2i", 0.1131, 0.3456, 0.6224], ["C", "2i", 0.15, 0.8919, 0.0188], ["C", "2i", 0.1828, 0.048, 0.1414], ["C", "2i", 0.2607, 0.2216, 0.6536], ["C", "2i", 0.2928, 0.7754, 0.0367], ["C", "2i", 0.416, 0.2963, 0.8067], ["C", "2i", 0.432, 0.2459, 0.5574], ["H", "2i", -0.0109, 0.329, 0.6904], ["H", "2i", -0.0059, 0.2915, 0.5133], ["H", "2i", 0.0787, 0.6593, 0.8149], ["H", "2i", 0.1234, 0.0534, 0.6366], ["H", "2i", 0.1505, 0.975, 0.2319], ["H", "2i", 0.2456, 0.5142, 0.6378], ["H", "2i", 0.2976, 0.2726, 0.8786], ["H", "2i", 0.3219, 0.2088, 0.4476], ["H", "2i", 0.3814, 0.176, 0.1783], ["H", "2i", 0.4138, 0.5915, 0.4188], ["H", "2i", 0.4465, 0.5357, 0.1696], ["H", "2i", 0.4814, 0.858, 0.4297], ["O", "2i", 0.0391, 0.281, 0.2207], ["O", "2i", 0.2782, 0.6429, 0.9416], ["O", "2i", 0.4431, 0.8214, 0.167]], "relaxed_in": "r²SCAN+rVV10", "starting_structure": "a measured one from the Crystallography Open Database"}, "ground_state": {"method": "r²SCAN+rVV10", "program": "our DFT code", "energy_above_hull_meV_per_atom": 135, "magnetic_order": "none"}, "notes_on_the_results": {"notes": ["What a shell has below the lowest energy that is counted, as in the 2s bands of N, O and F, is left out, so its count can be short. That limit may run through a band here, so the marks and centres of H 1s may depend on it.", "The remaining notes are on the crystal's structure and ground state.", "Its volume ends 11% smaller than in the measured structure from which it began. The calculation leaves out thermal and zero-point expansion."]}, "run_times": {"this_property": ["Our DFT code, r²SCAN+rVV10 single point with density of states (46 atoms, 60 k-points, 540-point k-mesh for the density of states): 63 s on 16 vCPUs (AMD EPYC)."]}}